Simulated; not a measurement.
{"formula": "C5N2S3Cl3", "space_group": "P2_1/c", "property": "relaxed structure and formation energy", "method": {"name": "r²SCAN+rVV10", "program": "dft", "known_error": "On crystals of molecules or chains in our tests, it missed measured formation enthalpies by 0.07 eV per atom and volumes by 3% on average. Its competing phases and elements may have used any of our builds. Put on one zero, their energies agreed within 0.13 meV per atom in nine of ten, but about one magnetic run in fifty ended in another state."}, "notes": ["A learned potential took the relaxation's first steps, and DFT finished it. No distortion of lower symmetry was looked for, except any that an order of spins or orbitals brings, so the crystal may be unstable against one.", "The cohesive energy is relative to free atoms, and not to free molecules.", "A label such as C1 counts that element's sites, in the structure's order.", "The formation energy is relative to graphite, N₂ molecules, orthorhombic S₈ and Cl₂ molecules.", "r²SCAN+rVV10 can choose the wrong magnetic order, or give one to a crystal that really has none."], "caution": "Some of these results are doubtful; see the notes after them.", "structure": {"cell": {"a": 3.793, "b": 17.363, "c": 13.494, "beta": 92.59}, "sites": [["C", "4e", 0.0584, 0.1893, 0.4468], ["C", "4e", 0.1263, 0.1148, 0.4097], ["C", "4e", 0.1138, 0.7489, 0.6047], ["C", "4e", 0.1819, 0.6742, 0.5716], ["C", "4e", 0.3587, 0.6296, 0.6458], ["N", "4e", 0.2923, 0.0619, 0.4619], ["N", "4e", 0.4294, 0.6634, 0.7312], ["S", "4e", 0.2171, 0.1987, 0.5701], ["S", "4e", 0.2837, 0.747, 0.2267], ["S", "4e", 0.4123, 0.0861, 0.5757], ["Cl", "4e", 0.0114, 0.5883, 0.2091], ["Cl", "4e", 0.065, 0.6381, 0.4569], ["Cl", "4e", 0.484, 0.5363, 0.627]], "relaxed_in": "r²SCAN+rVV10", "before_relaxation": {"source": "a measured one from the Crystallography Open Database", "space_group": "P2_1/c", "cell": {"a": 3.883, "b": 17.557, "c": 13.668, "beta": 93.43}, "sites": [["C", "4e", 0.0497, 0.189, 0.4469], ["C", "4e", 0.1154, 0.1151, 0.4118], ["C", "4e", 0.1194, 0.7493, 0.6046], ["C", "4e", 0.1797, 0.6755, 0.5721], ["C", "4e", 0.3532, 0.6318, 0.646], ["N", "4e", 0.2778, 0.0628, 0.4633], ["N", "4e", 0.4298, 0.6639, 0.73], ["S", "4e", 0.2054, 0.1994, 0.5688], ["S", "4e", 0.2886, 0.7464, 0.2254], ["S", "4e", 0.3955, 0.0883, 0.5759], ["Cl", "4e", 0.0176, 0.5888, 0.2068], ["Cl", "4e", 0.0638, 0.6409, 0.4579], ["Cl", "4e", 0.4696, 0.5385, 0.6283]]}}, "values": {"formation_energy_eV_per_atom": 0.13, "energy_above_hull_meV_per_atom": 261, "cohesive_energy_eV_per_atom": 4.59, "band_gap_eV": 0.66, "gap_is_direct": false, "least_direct_gap_eV": 0.73, "density_g_per_cm3": 2.17, "volume_Å3_per_atom": 17.07, "magnetic_order": "antiferromagnetic", "kind_of_order_is_decided_in_this_method": true, "net_moment_μB_per_formula_unit": 0.0, "dimensions_of_bonding": 0, "is_polar": false, "nearest_neighbours_Å": {"C–N": 1.3, "C–C": 1.4, "N–S": 1.64, "C–Cl": 1.71, "C–S": 1.74}, "neighbours": {"C1 and C3": "2 C at 1.40 to 1.42 Å (127 to 129° apart) and 1 S at 1.74 to 1.75 Å", "C2 and C5": "1 N at 1.30 to 1.31 Å, 1 C at 1.41 Å (N–C–C 117 to 123°) and 1 Cl at 1.71 to 1.73 Å", "C4": "2 C at 1.40 and 1.41 Å (112° apart) and 1 Cl at 1.71 Å", "N1 and N2": "1 C at 1.30 to 1.31 Å and 1 S at 1.64 to 1.65 Å (C–N–S 110 to 116°)", "S1": "1 C at 1.75 Å and 1 S at 2.09 Å (C–S–S 93°)", "S2": "1 N at 1.65 Å and 1 C at 1.74 Å (N–S–C 96°)", "S3": "1 N at 1.64 Å and 1 S at 2.09 Å (N–S–S 97°)", "Cl1, Cl2 and Cl3": "1 C at 1.71 to 1.73 Å"}, "lowest_mixture_of_other_formulas": [{"formula": "S2Cl2", "space_group": "Fdd2", "share_of_atoms": 0.462, "formation_energy_eV_per_atom": -0.269, "structure_is_from": "the Materials Project"}, {"formula": "C", "share_of_atoms": 0.385}, {"formula": "N2", "space_group": "P4_2/mnm", "share_of_atoms": 0.154, "formation_energy_eV_per_atom": -0.047, "structure_is_from": "the Materials Project"}], "energy_above_that_mixture_meV_per_atom": 261}, "measured": ["Measured at an unlisted temperature: a = 3.883 Å, b = 17.557 Å, c = 13.668 Å and β = 93.43° (Beer et al., Chemical Communications, 2002; COD 7114478). The relaxed volume is 4.5% smaller. In the measured cell, the relaxed fractional coordinates put every atom within 0.08 Å of its measured place."], "notes_on_the_results": {"notes": ["The hull is built from a list of measured and predicted phases of these elements, in the same method. Most of those were relaxed by a learned potential and then loosely by DFT, which in a few left the potential's cell as it was. Unlike the crystal, the competing phases and elements weren't searched for opposed orders of spins that no one atom holds, which could lower some of them.", "The strongest bonds, judged by their lengths, form separate C₅N₂S₃Cl₃ groups, and the shortest contact between those is N–N at 2.83 Å.", "No other structure of this formula was found to lie lower.", "Each spin is spread over several atoms or lies between them. The spin density's absolute value adds up to 1.37 μB per formula unit, and the moments within atomic spheres, without their signs, to 0.53. The state that counts as parallel spins has a net moment of 1.00 μB per formula unit, though part of that state's own spin density is opposed, so that its absolute value adds up to 1.40.", "The band gap is indirect, from the zone-boundary point k = (0, 0, 0.5) to the zone-boundary point k = (0.5, 0, −0.5). The least direct gap lies at the zone-boundary point k = (0, 0, 0.5). Here k is in the reciprocal axes of the conventional cell.", "Where a spin is spread over several atoms, as here, the gap in r²SCAN+rVV10 was typically about half of HSE06's in our tests."]}, "run_times": {"relaxation_and_ground_state": ["The learned potential PET-MAD, first guess at the structure, which DFT may not use (52 atoms): 19 s on 4 vCPUs (AMD EPYC).", "r²SCAN+rVV10 single point, 10 runs: from 6 s (52 atoms, 16 k-points, light settings) to 39 s (104 atoms, 8 k-points, spin-polarised, light settings) on 16 vCPUs, summing to 3.8 min.", "r²SCAN+rVV10 relaxation, 5 runs (52 atoms): from 42 s (108 k-points, 2 steps) to 1.9 min (42 k-points, 6 steps) on 16 vCPUs (Intel Xeon), summing to 6.8 min.", "r²SCAN+rVV10 single point, 18 runs (spin-polarised, light settings): from 22 s (52 atoms, 8 k-points) to 3.4 min (104 atoms, 4 k-points) on 4 vCPUs, summing to 25 min.", "r²SCAN+rVV10 single point, 14 runs (spin-polarised): from 16 s (104 atoms, 5 k-points, light settings) to 7.0 min (104 atoms, 24 k-points) on 16 vCPUs (Intel Xeon), summing to 30 min.", "r²SCAN+rVV10 relaxation (52 atoms, 56 k-points, spin-polarised, 6 steps): 3.8 min on 16 vCPUs (Intel Xeon).", "r²SCAN+rVV10 single point with band energies, 2 runs (52 atoms, 56 k-points, spin-polarised): 2.1 min (bands at 29 k-points) and 4.0 min (bands at 76 k-points) on 16 vCPUs (Intel Xeon).", "Together these used 15 vCPU-hours."]}}